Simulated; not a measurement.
{"conductor": "NbAs (TaAs type)", "space_group": "I4_1md (109)", "shape": "a free-standing (001) film whose faces are the two unlike sides of one cut, with the upper ending in Nb", "atoms_in_the_bare_cut's_repeat": "Nb2As2", "cover_on_the_upper_face": "F", "nominal_thickness_nm_at_r²SCAN's_lattice": 0.59, "series": ["The (001) films of NbAs (TaAs type) whose faces are the two unlike sides of one cut, with the upper ending in Nb, with F on the upper face", "Covers on the 0.59 nm (001) film of NbAs (TaAs type) whose faces are the two unlike sides of one cut, with the upper ending in Nb"], "about": "The ballistic conductance counts the channels that are open along the current, with the atoms at rest. It's the most that this perfect periodic structure could pass, with ideal contacts, and isn't a resistivity: a real line conducts far less once it's longer than a mean free path, and roughness can scatter its surface's states most.", "method": "Plane-wave PAW DFT in VASP, in r²SCAN, PBEsol, RPBE and PBEsol+SOC, at 450 eV, with the datasets F, As and Nb_pv, about 13 Å of vacuum and no dipole correction. The structure is r²SCAN's, and in PBEsol and RPBE it's scaled evenly to that method's own bulk volume, without being relaxed again. PBEsol+SOC adds spin–orbit coupling to PBEsol's converged potential, without further self-consistency. The self-consistent run, which gives the work function, has a Gaussian smearing of 0.06 eV, and k-points that span 60 Å or more. In its fixed potential we took the bands and their slopes at 862 k-points in r²SCAN, on a mesh that is 2 times as fine near the Fermi level. Our own script then continued each level linearly across its cell of that mesh, found the chemical potential at 300 K, and averaged the number of open channels over the electrons' energies. The bulk's values are calculated likewise, along the same direction, with our tests' finer mesh and shorter step, which may still leave them a few per cent too high. The nominal thickness is that of a layer that holds the conductor's atoms at the bulk's mean volume for an atom. The adsorption energy is over the bare film and half of a molecule of F2, at 0 K and with no zero-point energy, so a negative one binds. 1 fΩ m² is 10⁻¹⁵ Ω m², and one quantum is 77.5 µS.", "structure_found_by": "It's a flat cut through the crystal. It keeps r²SCAN's bulk lattice along its plane, in the shortest repeat. PBEsol relaxed all its atoms, both as cut and from a shaken start with no symmetry. The shaken one ended no lower, to within 4 meV, so r²SCAN then relaxed the other. Longer repeats and other packings weren't searched, so it needn't be the lowest form, and a real film might reconstruct or break up. One F atom in each repeat was then set on the upper face at 6 places in turn, and the whole film was shaken and relaxed in PBEsol. Those ended up to 0.14 eV apart, and r²SCAN relaxed the lowest, in any symmetry that it nearly had and that cost it no energy. It did the same for the next that was over 0.02 eV higher, and this is the lower of the two. Other coverages, other orders and starts beneath the face weren't tried. The cover has one atom in each repeat of the bare film, or 8.3 per nm². It's perfectly ordered, so it changes the bands but scatters nothing. Its atoms lie 3.5 Å apart, in rows that are 3.5 Å apart and run at 0° to [010] and 90° to [100]. r²SCAN's relaxation has 0.1 eV of smearing, and k-points that span 40 Å or more. With those it also tried a start with parallel moments and one with mixed signs. The cell is 0.015 eV lower with moments, so it was relaxed again with them, and the other methods start from those. Each method's final run also started from larger moments, whose state is taken, with no further relaxation, if it's over 3 meV lower. Another magnetic order may be lower still. The bare film, with which it's compared, is magnetic.", "tests": "Our sums gave free electrons' exact conductance within 1% in one, two and three dimensions, but they can miscount at a node or a small gap, usually upwards, unless the mesh there is very fine. Several metals' bulk conductances are within about 1% of those that a second code, our DFT code, gave by another method, and CoSi's and CuAl2's within 3%. A finer mesh moved most tested bulks' by at most about 1%. In seven films, of Cu, Ru, Mo, NiAl, MoP, CoSi and NbAs, a cutoff of 600 eV, 5 Å more vacuum, denser k-points or a finer mesh for the bands moved r²SCAN's conductance by at most 1.1%, its excess energy by 0.4% and its work function by 0.03 eV (0.7%). ", "lab_check": "The conductance hasn't been checked against measurements. The work functions missed our check, on 24 clean faces of ten elements, in films of 1.5 nm or more, against Derry, Kern and Worth's recommended values (as arXiv:1902.07811 quotes them). On average r²SCAN's were 0.28 eV (5.9%) off, PBEsol's 0.20 eV (4.2%) and RPBE's 0.41 eV (8.7%), mostly too low, where our mark was 5%. Their changes between faces were 38 to 43% off, against a mark of 35%, though about 89% had the right sign.", "doubts": ["Some of these results are doubtful; see the notes after them."], "results": {"r²SCAN": {"ballistic_conductance_along": {"[010]": {"in_quanta_of_2e2_over_h_per_nm_of_width": 1.81, "per_area_of_the_cross_section_per_fOhm_m2": 0.238, "the_bulk's_per_fOhm_m2": 0.0468, "over_the_bulk's": 5.08, "over_the_bare_film's": 0.662, "quanta_with_the_chemical_potential_shifted_by_eV": {"-0.2": 2.95, "-0.1": 2.52, "+0.1": 1.8, "+0.2": 1.89}, "percent_in_the_up_spin": 32, "conductivity_over_the_bulk's_if_all_states_had_one_lifetime": 3.13}, "[100]": {"in_quanta_of_2e2_over_h_per_nm_of_width": 2.6, "per_area_of_the_cross_section_per_fOhm_m2": 0.342, "the_bulk's_per_fOhm_m2": 0.0468, "over_the_bulk's": 7.3, "over_the_bare_film's": 1.13, "quanta_with_the_chemical_potential_shifted_by_eV": {"-0.2": 3.88, "-0.1": 3.2, "+0.1": 2.56, "+0.2": 3.02}, "percent_in_the_up_spin": 48, "conductivity_over_the_bulk's_if_all_states_had_one_lifetime": 5.93}}, "density_of_states_at_the_chemical_potential_per_eV_and_atom_of_the_conductor": 0.327, "the_bulk's_density_of_states": 0.0445, "mean_of_the_two_faces'_work_functions_eV": 5.51, "adsorption_energy_eV_per_atom": -4.69, "moments_in_the_atoms'_spheres_muB": {"least": -0.04, "most": 0.64, "sum": 0.64}}, "PBEsol": {"lengths_scaled_by": 0.9915, "ballistic_conductance_along": {"[010]": {"in_quanta_of_2e2_over_h_per_nm_of_width": 1.84, "per_area_of_the_cross_section_per_fOhm_m2": 0.244, "the_bulk's_per_fOhm_m2": 0.0501, "over_the_bulk's": 4.87, "over_the_bare_film's": 0.389, "quanta_with_the_chemical_potential_shifted_by_eV": {"-0.1": 2.06, "+0.1": 2.53, "+0.2": 2.39}, "conductivity_over_the_bulk's_if_all_states_had_one_lifetime": 1.81}, "[100]": {"in_quanta_of_2e2_over_h_per_nm_of_width": 5.68, "per_area_of_the_cross_section_per_fOhm_m2": 0.753, "the_bulk's_per_fOhm_m2": 0.0501, "over_the_bulk's": 15.0, "over_the_bare_film's": 1.42, "quanta_with_the_chemical_potential_shifted_by_eV": {"-0.2": 6.26, "-0.1": 6.11, "+0.1": 5.32, "+0.2": 3.77}, "conductivity_over_the_bulk's_if_all_states_had_one_lifetime": 11.9}}, "density_of_states_at_the_chemical_potential_per_eV_and_atom_of_the_conductor": 0.7, "the_bulk's_density_of_states": 0.0483, "mean_of_the_two_faces'_work_functions_eV": 5.3, "adsorption_energy_eV_per_atom": -4.6, "moments_in_the_atoms'_spheres_muB": "none"}, "RPBE": {"lengths_scaled_by": 1.0074, "ballistic_conductance_along": {"[010]": {"in_quanta_of_2e2_over_h_per_nm_of_width": 1.82, "per_area_of_the_cross_section_per_fOhm_m2": 0.238, "the_bulk's_per_fOhm_m2": 0.0495, "over_the_bulk's": 4.81, "over_the_bare_film's": 0.511, "quanta_with_the_chemical_potential_shifted_by_eV": {"-0.2": 2.6, "-0.1": 2.06, "+0.1": 2.33, "+0.2": 2.22}}, "[100]": {"in_quanta_of_2e2_over_h_per_nm_of_width": 5.42, "per_area_of_the_cross_section_per_fOhm_m2": 0.708, "the_bulk's_per_fOhm_m2": 0.0495, "over_the_bulk's": 14.3, "over_the_bare_film's": 1.97, "quanta_with_the_chemical_potential_shifted_by_eV": {"-0.2": 6.05, "-0.1": 5.98, "+0.1": 5.13, "+0.2": 3.51}, "conductivity_over_the_bulk's_if_all_states_had_one_lifetime": 11.6}}, "density_of_states_at_the_chemical_potential_per_eV_and_atom_of_the_conductor": 0.718, "the_bulk's_density_of_states": 0.0529, "mean_of_the_two_faces'_work_functions_eV": 5.21, "adsorption_energy_eV_per_atom": -4.26, "moments_in_the_atoms'_spheres_muB": "none"}, "PBEsol+SOC": {"lengths_scaled_by": 0.9915, "ballistic_conductance_along": {"[010]": {"in_quanta_of_2e2_over_h_per_nm_of_width": 1.91, "per_area_of_the_cross_section_per_fOhm_m2": 0.253, "the_bulk's_per_fOhm_m2": 0.0419, "over_the_bulk's": 6.03, "quanta_with_the_chemical_potential_shifted_by_eV": {"-0.2": 2.55, "-0.1": 2.02, "+0.1": 2.53, "+0.2": 2.33}}, "[100]": {"in_quanta_of_2e2_over_h_per_nm_of_width": 5.72, "per_area_of_the_cross_section_per_fOhm_m2": 0.759, "the_bulk's_per_fOhm_m2": 0.0419, "over_the_bulk's": 18.1, "quanta_with_the_chemical_potential_shifted_by_eV": {"-0.2": 6.21, "-0.1": 6.1, "+0.1": 5.27, "+0.2": 3.71}, "conductivity_over_the_bulk's_if_all_states_had_one_lifetime": 15.8}}, "density_of_states_at_the_chemical_potential_per_eV_and_atom_of_the_conductor": 0.712, "the_bulk's_density_of_states": 0.0473}}, "agreement_on_the_conductance_per_area": {"[010]": {"range_across_methods_as_percent_of_their_mean": 6, "it_is": "above the bulk's in every method"}, "[100]": {"range_across_methods_as_percent_of_their_mean": 65, "it_is": "above the bulk's in every method"}}, "inside_the_film": {"about": "In r²SCAN. The shares of the conductance along [010] weigh each state by its projections on the atoms' spheres, which favour d orbitals.", "layers": 4, "spacings_of_the_top_layers_in_the_bulk_and_here_A": [[0.968, 1.033], [1.978, 1.965], [0.968, 1.027]], "the_cover": {"atoms_per_nm2": 8.3, "height_over_the_conductor's_highest_atom_A": 1.4, "bonds_within_1.25_times_its_shortest_A": {"Nb": [2.23, 2.23]}, "percent_of_the_conductance": 3.9}, "percent_of_the_conductance_by_layer_from_the_top": [["Nb", 48.7], ["As", 5.6], ["Nb", 26.9], ["As", 14.9]]}, "structure_in_r²SCAN": {"repeat_A": [[3.4692, 0.0, 0.0], [0.0, 3.4692, 0.0]], "currents'_directions": {"[010]": [1.0, 0.0, 0.0], "[100]": [0.0, -1.0, 0.0]}, "atoms_A": [["As", 1.751, 0.178, 7.24], ["Nb", 0.016, 1.912, 8.267], ["As", 1.751, 1.912, 10.233], ["Nb", 0.016, 0.178, 11.266], ["F", 1.751, 0.178, 12.664]], "their_moments_muB": [0.04, -0.03, -0.03, 0.63, 0.02]}, "notes_on_the_results": {"doubts": ["It has moments in r²SCAN, unlike the bulk in these runs. r²SCAN tends to overestimate a metal's moments, so they may be too large or spurious.", "The methods differ by over half on the largest moment, which is part of their spread."]}, "run_times": ["r²SCAN relaxation of a bulk crystal, in VASP, 2 runs (4 atoms): 49 to 277 s each on 16 vCPUs (AMD EPYC).", "r²SCAN bands of a bulk crystal, in VASP (4 atoms): 8,225 s on 32 vCPUs (AMD EPYC).", "PBEsol relaxation of a bulk crystal, in VASP, 2 runs (4 atoms): 22 to 97 s each on 16 vCPUs (AMD EPYC, Intel Xeon).", "PBEsol bands of a bulk crystal, in VASP (4 atoms): 2,937 s on 32 vCPUs (AMD EPYC).", "RPBE relaxation of a bulk crystal, in VASP, 2 runs (4 atoms): 27 to 112 s each on 16 vCPUs (AMD EPYC, Intel Xeon).", "RPBE bands of a bulk crystal, in VASP (4 atoms): 5,113 s on 32 vCPUs (AMD EPYC).", "PBEsol bands with spin–orbit coupling of a bulk crystal, in VASP (4 atoms): 16,429 s on 32 vCPUs (AMD EPYC).", "PBEsol relaxation of a film, in VASP, 10 runs (4 to 5 atoms): 42 to 1,189 s each on 16 vCPUs (AMD EPYC, Intel Xeon).", "r²SCAN relaxation of a film, in VASP, 5 runs (4 to 5 atoms): 219 to 971 s each on 16 vCPUs (AMD EPYC, Intel Xeon).", "r²SCAN single point of a film, in VASP, 9 runs (4 to 5 atoms): 160 to 384 s each on 16 vCPUs (AMD EPYC, Intel Xeon).", "r²SCAN bands of a film, in VASP, 2 runs (4 to 5 atoms): 2,175 to 2,705 s each on 16 vCPUs (AMD EPYC).", "r²SCAN single point of a bulk crystal, in VASP (4 atoms): 92 s on 16 vCPUs (AMD EPYC).", "PBEsol bands of a film, in VASP, 2 runs (4 to 5 atoms): 439 to 716 s each on 16 vCPUs (AMD EPYC).", "PBEsol single point of a film, in VASP, 3 runs (4 to 5 atoms): 115 to 178 s each on 16 vCPUs (AMD EPYC).", "PBEsol single point of a bulk crystal, in VASP (4 atoms): 50 s on 16 vCPUs (AMD EPYC).", "RPBE bands of a film, in VASP, 2 runs (4 to 5 atoms): 959 to 1,226 s each on 16 vCPUs (AMD EPYC).", "RPBE single point of a film, in VASP, 3 runs (4 to 5 atoms): 123 to 254 s each on 16 vCPUs (AMD EPYC).", "RPBE single point of a bulk crystal, in VASP (4 atoms): 41 s on 16 vCPUs (AMD EPYC).", "PBEsol relaxation of a film, in VASP, which ended unfinished (5 atoms): 854 s on 16 vCPUs (AMD EPYC).", "r²SCAN relaxation of a molecule, in VASP, 2 runs (2 atoms): 22 to 31 s each on 16 vCPUs (AMD EPYC).", "r²SCAN single point of a molecule, in VASP (2 atoms): 42 s on 16 vCPUs (AMD EPYC).", "PBEsol relaxation of a molecule, in VASP, 2 runs (2 atoms): 6 to 47 s each on 16 vCPUs (AMD EPYC).", "PBEsol single point of a molecule, in VASP (2 atoms): 12 s on 16 vCPUs (AMD EPYC).", "RPBE relaxation of a molecule, in VASP, 2 runs (2 atoms): 8 to 17 s each on 16 vCPUs (AMD EPYC).", "RPBE single point of a molecule, in VASP (2 atoms): 12 s on 16 vCPUs (AMD EPYC).", "PBEsol bands with spin–orbit coupling of a film, in VASP (5 atoms): 2,756 s on 16 vCPUs (Intel Xeon)."]}